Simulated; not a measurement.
{"material": "Fm-3m AcH₂(110) on P-3m1 HfTe₂(0001)", "family": "joints between two conductors", "design": {"substrate": "HfTe2", "film": "AcH2", "fit": 1}, "method": "One abrupt interface between two stoichiometric slabs in vacuum, at 0 K, with the film strained to the substrate. Indices are on the axes of each space group's standard setting. Each crystal was relaxed beforehand in r²SCAN+rVV10 in VASP. The learned potential PET-MAD ranked its faces and endings, and with D3 chose the arrangement, and but for magnetic metals and some other magnets set the film's thinning and inner displacements and each slab's far face, which DFT holds as they are. r²SCAN+rVV10 in our DFT code (PAW, 480 eV, dipole correction) relaxed up to 6 Å on each side of the interface, and the same atoms of each slab alone, for up to three pairs of endings. The values are those of the pair with the highest work of separation less the cost of its two cuts, which is the potential's less what the bare slabs gain in DFT.", "check_against_measurements": {"summary": "The works were compared with published values for 30 pairs. The 6 pairs of solid elements, whose values rest on estimated surface energies, were 0.27 J/m² off (root mean square), but the 24 of a metal on a carbide, nitride or boride, mostly measured as liquid drops and then raised by 28% (the median by which the solid metals' calculated surface energies exceed their liquids' measured surface tensions), were 1.3 J/m² too high on average, and their differences hardly beat predicting none (1.15 against 1.26 J/m²). The work functions of 41 faces, nearly all of elements, were 0.31 eV off, and 0.11 eV too low on average. Works between other compounds, and the distance, are unchecked. About a fifth of the library was added after this comparison: most of its magnets, ordered alloys and semimetals, every crystal of over 24 atoms, and those with Pr, Nd or a noble gas.", "properties": {"work of separation": {"bar": "missed, with an error in a change of 1.18 J/m², against a bar of 0.45 and 1.44 for predicting no change", "least_change_taken_as_resolved": "1.45 J/m²"}, "contact potential": {"bar": "missed, with an error in a change of 0.41 eV, against a bar of 0.30 and 0.82 for predicting no change", "least_change_taken_as_resolved": "0.45 eV"}}}, "warnings": ["Nothing tests whether the two crystals would react, or whether this interface could be grown. Other faces, endings or oxygen contents can give very different values."], "substrate": {"formula": "HfTe2", "space_group": "P-3m1", "lattice_lengths_A": [3.964, 3.964, 6.768], "face": "(0001)", "cells_in_the_ending": 1, "outer_planes_before_relaxing": "Te, Hf at 1.7 Å", "bare_work_function_eV": 4.9}, "film": {"formula": "AcH2", "space_group": "Fm-3m", "lattice_lengths_A": [5.901, 5.901, 5.901], "face": "(110)", "cells_in_the_ending": 1, "outer_planes_before_relaxing": "AcH₂, AcH₂ at 2.1 Å", "note": "The lattice lengths are the unstrained crystal's, and the bare levels the strained film's.", "bare_work_function_eV": 1.73}, "fit": "6 cells of AcH₂(110) on 11 of HfTe₂(0001), with [1-1-1] along [5-4-10], in 149.7 Å² and 174 atoms; the film is strained by +3.9% and −2.5% in the plane and −0.6% along its normal", "values": {"work_of_separation_J_per_m2": 1.05, "shortest_distance_across_A": 3.2, "contact_potential_eV": -3.17}, "standard_errors": {}, "definitions": {"work_of_separation_J_per_m2": "The energy to part the interface into two relaxed slabs, with the film still strained.", "shortest_distance_across_A": "The shortest distance between an atom of the substrate and one of the film.", "contact_potential_eV": "The film's work function less the substrate's, on the bare faces that join."}, "search": ["the learned potential PET-MAD, with D3's dispersion, relaxed 32 placings, and has a work of separation of 1.19 J/m² for this one", "HfTe₂ ends, before relaxing and in one cell of its face, in Te, Hf at 1.7 Å", "AcH₂ ends, before relaxing and in one cell of its face, in AcH₂, AcH₂ at 2.1 Å"], "other_endings": [], "bonding": "shortest distance across 3.20 Å (H–Te, the film's atom first); contacts within 1.17 times their covalent radii and 0.7 Å of both atoms' shortest: Ac–Te 9.4 per nm² at 3.24–4.06 Å", "structure": {"cell_A": [[-1.982, 10.299, 0.0], [-13.874, -3.433, 0.0], [0.0, 0.0, 38.4]], "symbols": "Te Hf Te Te Hf Te Te Hf Te Te Hf Te Te Hf Te Te Hf Te Te Hf Te Te Hf Te Te Hf Te Te Hf Te Te Hf Te Te Hf Te Te Hf Te Te Hf Te Te Hf Te Te Hf Te Te Hf Te Te Hf Te Te Hf Te Te Hf Te Te Hf Te Te Hf Te Ac H H Ac H H Ac H H Ac H H Ac H H Ac H H Ac H H Ac H H Ac H H Ac H H Ac H H Ac H H Ac H H Ac H H Ac H H Ac H H Ac H H Ac H H Ac H H Ac H H Ac H H Ac H H Ac H H Ac H H Ac H H Ac H H Ac H H Ac H H Ac H H Ac H H Ac H H Ac H H Ac H H Ac H H Ac H H Ac H H", "substrate_atoms": 66, "positions_from_the_learned_potential_A": [[-9.91, 1.14, 7.55], [-11.9, -0.01, 9.3], [-11.9, 2.29, 11.05], [-9.96, 1.16, 14.4], [-11.92, -0.05, 16.14], [-11.88, 2.32, 17.85], [-11.9, 4.57, 7.55], [-13.88, 3.42, 9.3], [-13.88, 5.72, 11.05], [-11.92, 4.57, 14.4], [-13.93, 3.43, 16.13], [-13.89, 5.75, 17.91], [-5.95, 1.14, 7.55], [-7.93, -0.01, 9.3], [-7.93, 2.29, 11.05], [-5.99, 1.12, 14.27], [-7.94, 0.08, 16.08], [-7.93, 2.34, 17.92], [-7.93, 4.57, 7.55], [-9.91, 3.42, 9.3], [-9.91, 5.72, 11.05], [-7.99, 4.61, 14.28], [-9.87, 3.48, 16.09], [-9.88, 5.73, 17.92], [-9.91, 8.01, 7.55], [-11.9, 6.86, 9.3], [-9.91, -1.14, 11.05], [-9.97, 8.05, 14.35], [-11.88, 6.83, 16.1], [-9.86, -1.17, 17.88], [-1.99, 1.14, 7.55], [-3.97, -0.01, 9.3], [-3.97, 2.29, 11.05], [-1.93, 1.15, 14.32], [-3.96, -0.08, 15.91], [-4.01, 2.25, 17.6], [-3.97, 4.57, 7.55], [-5.95, 3.42, 9.3], [-5.95, 5.72, 11.05], [-3.93, 4.52, 14.32], [-6.06, 3.41, 15.96], [-5.88, 5.75, 17.64], [-5.95, 8.01, 7.55], [-7.93, 6.86, 9.3], [-5.95, -1.14, 11.05], [-5.92, 7.92, 14.29], [-8.01, 6.9, 16.03], [-5.89, -1.1, 17.8], [-11.9, -2.29, 7.55], [-1.99, 10.29, 9.3], [-13.88, -1.14, 11.05], [-11.88, -2.29, 14.38], [-13.88, -3.4, 16.1], [-13.88, -1.16, 17.96], [-13.88, 1.14, 7.55], [-1.99, 3.42, 9.3], [-1.99, 5.72, 11.05], [-13.81, 1.16, 14.36], [-1.88, 3.46, 16.06], [-2.0, 5.67, 17.95], [-1.99, 8.01, 7.55], [-3.97, 6.86, 9.3], [-3.97, 9.15, 11.05], [-1.9, 8.05, 14.31], [-3.8, 6.82, 15.98], [-4.05, 9.09, 17.76], [-6.12, 9.09, 30.8], [-3.69, 8.67, 30.85], [-5.57, 6.64, 30.85], [-6.61, 5.36, 28.89], [-7.08, 7.92, 28.89], [-3.17, -0.05, 28.89], [-6.12, 9.08, 26.8], [-3.62, 8.77, 26.84], [-5.64, 6.53, 26.84], [-6.61, 5.36, 24.83], [-7.09, 7.91, 24.76], [-3.17, -0.04, 24.76], [-6.11, 9.09, 22.67], [-3.58, 8.85, 22.68], [-5.67, 6.52, 22.71], [-6.68, 5.29, 20.74], [-7.21, 7.75, 20.84], [-3.03, 0.12, 20.85], [-13.06, 7.37, 30.8], [-10.63, 6.95, 30.85], [-12.51, 4.93, 30.85], [-13.55, 3.65, 28.89], [-14.02, 6.2, 28.89], [-10.11, -1.77, 28.89], [-13.05, 7.36, 26.8], [-10.56, 7.05, 26.84], [-12.58, 4.81, 26.84], [-13.55, 3.65, 24.82], [-14.04, 6.18, 24.79], [-10.09, -1.74, 24.79], [-13.05, 7.37, 22.74], [-10.54, 7.06, 22.71], [-12.62, 4.78, 22.7], [-13.58, 3.63, 20.58], [-14.13, 6.06, 20.98], [-10.01, -1.65, 20.94], [-7.11, 1.65, 30.8], [-4.68, 1.23, 30.85], [-6.56, -0.79, 30.85], [-9.59, 8.22, 28.89], [-8.08, 0.48, 28.89], [-6.14, 2.81, 28.89], [-7.11, 1.64, 26.8], [-4.61, 1.33, 26.84], [-6.64, -0.91, 26.84], [-9.58, 8.22, 24.81], [-8.08, 0.45, 24.78], [-6.14, 2.81, 24.77], [-7.11, 1.6, 22.71], [-4.6, 1.34, 22.73], [-6.67, -0.97, 22.66], [-9.63, 8.16, 20.54], [-8.17, 0.32, 20.82], [-6.03, 2.9, 20.87], [-14.05, -0.07, 30.8], [-11.62, -0.49, 30.85], [-13.5, -2.51, 30.85], [-2.65, 9.94, 28.89], [-1.14, 2.2, 28.89], [-13.08, 1.09, 28.89], [-14.04, -0.07, 26.8], [-11.55, -0.39, 26.84], [-13.57, -2.63, 26.84], [-2.65, 9.95, 24.82], [-1.15, 2.19, 24.79], [-13.06, 1.12, 24.8], [-14.03, -0.04, 22.75], [-11.52, -0.34, 22.7], [-13.58, -2.61, 22.73], [-2.58, 10.04, 20.58], [-1.21, 2.13, 20.92], [-12.99, 1.2, 20.84], [-10.08, 4.51, 30.8], [-7.66, 4.09, 30.85], [-9.54, 2.07, 30.85], [-10.58, 0.79, 28.89], [-11.05, 3.34, 28.89], [-9.12, 5.67, 28.89], [-10.08, 4.5, 26.8], [-7.58, 4.19, 26.84], [-9.61, 1.95, 26.84], [-10.57, 0.78, 24.82], [-11.07, 3.31, 24.79], [-9.11, 5.68, 24.78], [-10.1, 4.48, 22.73], [-7.61, 4.14, 22.77], [-9.63, 1.9, 22.7], [-10.58, 0.78, 20.6], [-11.15, 3.22, 20.87], [-9.03, 5.78, 20.96], [-3.15, 6.23, 30.8], [-14.59, 2.38, 30.85], [-2.6, 3.78, 30.85], [-3.64, 2.5, 28.89], [-4.11, 5.06, 28.89], [-2.18, 7.38, 28.89], [-3.14, 6.22, 26.8], [-14.52, 2.47, 26.84], [-2.67, 3.67, 26.84], [-3.64, 2.52, 24.83], [-4.12, 5.06, 24.78], [-2.17, 7.42, 24.78], [-3.15, 6.27, 22.71], [-14.51, 2.53, 22.71], [-2.65, 3.74, 22.78], [-3.59, 2.57, 20.78], [-4.24, 4.98, 20.87], [-2.09, 7.57, 20.82]], "relaxed_positions_A": [[-9.91, 1.14, 7.55], [-11.9, -0.01, 9.3], [-11.9, 2.29, 11.05], [-9.96, 1.17, 14.37], [-11.92, -0.04, 16.1], [-11.89, 2.3, 17.83], [-11.9, 4.57, 7.55], [-13.88, 3.42, 9.3], [-13.88, 5.72, 11.05], [-11.92, 4.58, 14.37], [-13.92, 3.43, 16.08], [-13.9, 5.74, 17.87], [-5.95, 1.14, 7.55], [-7.93, -0.01, 9.3], [-7.93, 2.29, 11.05], [-5.98, 1.15, 14.26], [-7.94, 0.08, 16.06], [-7.93, 2.34, 17.9], [-7.93, 4.57, 7.55], [-9.91, 3.42, 9.3], [-9.91, 5.72, 11.05], [-7.98, 4.62, 14.28], [-9.89, 3.48, 16.07], [-9.9, 5.73, 17.9], [-9.91, 8.01, 7.55], [-11.9, 6.86, 9.3], [-9.91, -1.14, 11.05], [-9.96, 8.06, 14.34], [-11.89, 6.86, 16.08], [-9.87, -1.15, 17.86], [-1.99, 1.14, 7.55], [-3.97, -0.01, 9.3], [-3.97, 2.29, 11.05], [-1.95, 1.16, 14.29], [-3.95, -0.04, 15.91], [-4.01, 2.26, 17.65], [-3.97, 4.57, 7.55], [-5.95, 3.42, 9.3], [-5.95, 5.72, 11.05], [-3.94, 4.53, 14.3], [-6.03, 3.44, 15.96], [-5.89, 5.76, 17.67], [-5.95, 8.01, 7.55], [-7.93, 6.86, 9.3], [-5.95, -1.14, 11.05], [-5.94, 7.96, 14.29], [-7.99, 6.92, 16.03], [-5.9, -1.08, 17.79], [-11.9, -2.29, 7.55], [-1.99, 10.29, 9.3], [-13.88, -1.14, 11.05], [-11.89, -2.3, 14.35], [-13.89, -3.41, 16.07], [-13.88, -1.17, 17.93], [-13.88, 1.14, 7.55], [-1.99, 3.42, 9.3], [-1.99, 5.72, 11.05], [-13.84, 1.15, 14.34], [-1.91, 3.44, 16.06], [-1.99, 5.69, 17.91], [-1.99, 8.01, 7.55], [-3.97, 6.86, 9.3], [-3.97, 9.15, 11.05], [-1.93, 8.04, 14.28], [-3.84, 6.83, 15.96], [-4.04, 9.09, 17.75], [-6.12, 9.09, 30.82], [-3.69, 8.67, 30.87], [-5.57, 6.65, 30.88], [-6.61, 5.37, 28.91], [-7.09, 7.92, 28.91], [-3.17, -0.05, 28.91], [-6.12, 9.08, 26.82], [-3.62, 8.77, 26.86], [-5.65, 6.53, 26.86], [-6.6, 5.34, 24.8], [-7.06, 7.89, 24.75], [-3.19, -0.03, 24.76], [-6.11, 9.08, 22.67], [-3.57, 8.86, 22.61], [-5.68, 6.52, 22.68], [-6.68, 5.25, 20.78], [-7.22, 7.71, 20.89], [-3.02, 0.13, 20.89], [-13.06, 7.38, 30.82], [-10.63, 6.96, 30.87], [-12.51, 4.93, 30.88], [-13.55, 3.65, 28.91], [-14.02, 6.21, 28.91], [-10.11, -1.77, 28.91], [-13.05, 7.37, 26.82], [-10.56, 7.06, 26.86], [-12.58, 4.82, 26.86], [-13.56, 3.65, 24.81], [-14.05, 6.17, 24.8], [-10.08, -1.73, 24.8], [-13.05, 7.37, 22.78], [-10.54, 7.05, 22.67], [-12.63, 4.77, 22.66], [-13.57, 3.64, 20.53], [-14.13, 6.02, 21.08], [-10.0, -1.62, 21.03], [-7.11, 1.65, 30.82], [-4.69, 1.23, 30.87], [-6.56, -0.79, 30.88], [-9.59, 8.23, 28.91], [-8.08, 0.49, 28.91], [-6.15, 2.81, 28.91], [-7.11, 1.65, 26.82], [-4.61, 1.33, 26.86], [-6.64, -0.91, 26.86], [-9.56, 8.2, 24.79], [-8.08, 0.43, 24.78], [-6.16, 2.8, 24.79], [-7.12, 1.59, 22.73], [-4.6, 1.32, 22.73], [-6.67, -0.99, 22.6], [-9.65, 8.12, 20.48], [-8.16, 0.27, 20.87], [-6.05, 2.86, 20.91], [-14.05, -0.06, 30.82], [-11.62, -0.48, 30.87], [-13.5, -2.51, 30.88], [-2.65, 9.94, 28.91], [-1.14, 2.2, 28.91], [-13.08, 1.09, 28.91], [-14.05, -0.07, 26.82], [-11.55, -0.38, 26.86], [-13.57, -2.62, 26.86], [-2.67, 9.97, 24.79], [-1.15, 2.2, 24.79], [-13.07, 1.14, 24.81], [-14.01, -0.03, 22.77], [-11.49, -0.34, 22.66], [-13.56, -2.59, 22.71], [-2.54, 10.1, 20.53], [-1.21, 2.11, 21.01], [-13.0, 1.22, 20.88], [-10.08, 4.51, 30.82], [-7.66, 4.1, 30.87], [-9.54, 2.07, 30.88], [-10.58, 0.79, 28.91], [-11.05, 3.35, 28.91], [-9.12, 5.67, 28.91], [-10.08, 4.51, 26.82], [-7.58, 4.19, 26.86], [-9.61, 1.96, 26.86], [-10.57, 0.79, 24.82], [-11.07, 3.3, 24.81], [-9.1, 5.68, 24.79], [-10.12, 4.47, 22.77], [-7.63, 4.11, 22.78], [-9.64, 1.9, 22.66], [-10.57, 0.78, 20.56], [-11.14, 3.21, 20.92], [-9.04, 5.8, 21.05], [-3.15, 6.23, 30.82], [-14.6, 2.38, 30.87], [-2.6, 3.79, 30.88], [-3.64, 2.51, 28.91], [-4.11, 5.06, 28.91], [-2.18, 7.39, 28.91], [-3.14, 6.22, 26.82], [-14.52, 2.48, 26.86], [-2.67, 3.67, 26.86], [-3.65, 2.52, 24.81], [-4.09, 5.07, 24.78], [-2.18, 7.44, 24.77], [-3.15, 6.28, 22.71], [-14.5, 2.54, 22.64], [-2.63, 3.77, 22.79], [-3.6, 2.58, 20.85], [-4.22, 4.99, 20.88], [-2.09, 7.62, 20.86]], "largest_force_eV_per_A": 0.028}, "run_times": ["structure search with the learned potential PET-MAD and D3 (174 atoms): 203 s on 16 vCPUs (AMD EPYC).", "r²SCAN+rVV10 relaxation of a slab in our DFT code (174 atoms): 1,092 s on 60 vCPUs (AMD EPYC).", "r²SCAN+rVV10 single point of a slab in our DFT code (174 atoms): 1,628 s on 60 vCPUs (Intel Xeon).", "r²SCAN+rVV10 relaxation of a slab in our DFT code (66 atoms): 45 s on 16 vCPUs (AMD EPYC).", "r²SCAN+rVV10 single point of a slab in our DFT code (66 atoms): 79 s on 16 vCPUs (AMD EPYC).", "r²SCAN+rVV10 relaxation of a slab in our DFT code (108 atoms): 489 s on 16 vCPUs (AMD EPYC).", "r²SCAN+rVV10 single point of a slab in our DFT code (108 atoms): 386 s on 16 vCPUs (Intel Xeon).", "a step, with no result as it stopped with an error, 4 runs: 3 to 10 s each on 16 vCPUs (AMD EPYC, Intel Xeon)."]}